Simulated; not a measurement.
{"subject": "A step of wet etching: the Si–O bond of Si(CH₃)(OH)₂–OSiH₃, attacked in water by HF₂⁻, with no further water molecules", "context": "The cluster is a free molecule that stands for one site of a low-k organosilicate, with no lattice to hold it. The etchant is met in buffered and dilute HF. Clusters and etchants are crossed systematically, so this needn't be a workable etch, and one step's rate isn't a film's etch rate.", "cluster_smiles": "C[Si:1](O)(O)[O:2][SiH3]", "etchant_smiles": "[F-:3].F", "numbered_atoms": "1 is the centre, 2 leaves it, and 3 or an atom like it attacks. Protons on N, O, S and halogens are free to move, so the names are of the starting forms.", "total_charge": -1, "method": {"search": "A learned potential (OrbMol-v2), with a correction for the solvent that we fitted to DFT, searched at random for the complexes, intermediates and saddles, with protons passing directly or by way of the other molecules. It kept only paths on which the named etchant breaks the named bond, though a water may bind the centre too, and which leave the cluster's other bonds whole. So an attack by another of the molecules, on another bond or on a capping group may be faster. Most of that search ran on a quicker network that we taught to copy the potential, which then refined the lowest. All structures are closed shells, so no path by way of radicals, or of the solid's own electrons and holes, was searched.", "structures_and_vibrations": "B3LYP-D4 in PySCF, in a C-PCM continuum of water with SMD's radii (but at least 2 Å for metals), then converged the lowest candidates, followed each saddle downhill to both its ends by relaxations in short steps, and gave the vibrations, by differences of its forces. Its basis is def2-SVP on H to F, and def2-TZVP on heavier atoms without the main groups' f functions, with diffuse functions on N, chalcogens and halogens. Every structure, vibration and energy here is from DFT or beyond. ", "energies": "Final energies are single points by PySCF, in the def2-TZVPD basis with density fitting, in SMD's continuum of water at 25 °C, with SMD18's radii for Br and I and at least 2 Å for each metal. Elements past Kr have def2's scalar-relativistic core potentials, and there is no other relativity, no spin–orbit coupling and no counterpoise correction. The second continuum is C-PCM, with 1.2 times the van der Waals radii (1.32 Å for H, and at least 2.4 Å for metals) and no surface tensions. The values in a vacuum are on the same structures. There most ions with two or more negative charges don't bind their last electrons, which only the basis holds in. CCSD(T) is a composite estimate of its basis limit in a vacuum, with ωB97M-V's solvation energy added: Hartree–Fock in quadruple zeta, MP2's correlation extrapolated from triple and quadruple zeta (both by PySCF), and Psi4's DLPNO-CCSD(T) less its local MP2 in triple zeta, with its normal cut-offs, but for a tight one on pairs and looser ones on triples. The bases are jun-cc-pV(n+d)Z for H, B to F and Al to Cl, cc-pwCVnZ for the d block, and aug-cc-pwCVnZ less its highest diffuse shell for the heavier p block, with core potentials from Cu on. The d block's outer cores and the heavier p block's d shells are correlated, and other cores are frozen. On 14 small reactions of ours, the local approximation was 0.014 eV (0.6% of their mean size) from canonical CCSD(T) on average, and at most 0.04 eV (3%), and bound every complex a little too weakly.", "charges_and_bond_orders": "Charges, Wiberg's bond orders (both in intrinsic atomic orbitals) and frontier levels are ωB97M-V's in SMD. Atoms are numbered by their lines in that point's own structure, and angles are in degrees.", "free_energies": "A free energy adds to each method's energy the zero-point and thermal terms of a rigid rotor and harmonic oscillator, with Grimme's free-rotor entropy for soft modes, at 1 mol/L. Each state is the lowest arrangement that was found for it, with no symmetry number or entropy of conformers, so values are for one bond. Changes of conformer and of hydrogen bonds, the moves of protons away from an intermediate's centre or within the reactants' and products' complexes, and a metal's uptake of water are all taken to be fast.", "barriers_and_rates": "The barrier is the largest rise in free energy along the path, from the separate reactants, their complex, or any intermediate that is reached before that rise's top. B3LYP-D4, with estimated thermal terms, judges which minima off the path are so reached. But where such a minimum seemed deep enough to raise the barrier, and its way in lay within about 30 kJ/mol of that top, ωB97M-V at 25 °C settles it for all methods. Every method's barrier is along the path that is lowest by ωB97M-V, which needn't be its own lowest. Rates are Eyring's, with no tunnelling or recrossing. The continuum is that of pure water at 25 °C at every temperature, which is a rough stand-in for a hot or concentrated bath, and its own entropy is counted in the energy. Bringing molecules together costs a gas's entropy here, so a barrier from the separate reactants probably grows too fast with temperature, by roughly 15 kJ/mol in 100 K, and these rates give no reliable activation energy."}, "known_errors": "These calculations missed their check against measurements, in every method. On 31 measured rates of molecules in water, ωB97M-V's barriers are 13 kJ/mol (17%) off on average, which is over a hundredfold in rate. It orders 49 of 53 clearly different pairs of molecules' rates rightly, but its differences are about as far off as the measured ones are large. Against 19 etch rates of Si, Ge and their compounds, each taken as one site's barrier, it's 27 kJ/mol (30%) off, and orders only 16 of 21 clear pairs rightly, so it doesn't predict selectivities. Its 22 activation energies are 30 kJ/mol (51%) too low on average. No molecule tested an oxidation, fluoride's attack on Si, or any bond of Si or Ge but Si–O, and nothing tested HfO₂, ZrO₂, a low-k film or any III–V compound but AlN. For Si–O bonds, ωB97M-V's barriers are 13 kJ/mol (19%) too high on average for four methylsiloxanes with H₃O⁺ and OH⁻, but 30 (30%) too low against six etch rates of silica. The continuum alone hydrates a small ion too weakly, so with few waters the separate reactants lie too high, by tens of kJ/mol where there are none, and the levels above them are too low. The barrier can still be much higher, with so little water to carry a proton or hydrate the group that leaves. In our own tests, three new searches in place of the one, with an earlier and less thorough way of following them up, moved 102 barriers by 4 kJ/mol (6%) on average, 13 of them by over 10, and by at most 26. Converging and vibrating the structures again in a triple-zeta basis on every atom moved 21 smaller cases' barriers by 1.2 kJ/mol (1.4%) on average, and by at most 4. The forces leave out the grid's response. Adding it, on a finer grid, moved 34 structures' free energies by 0.3 kJ/mol on average (0.4% of a typical barrier), and by at most 3.", "separate_reactants": {"about": "The zero of every level is the cluster alone at 1 mol/L, and the etchant together with its waters at 1 mol/L, each in the continuum.", "cluster": {"centre": "Si2", "centre's_charge": 1.86, "centre's_neighbours": [{"atoms": "Si2–O5", "group": "O(Si), which leaves", "length_ang": 1.635, "bond_order": 0.72, "charge": -1.02, "hydrogen_bonds_accepted": 0}, {"atoms": "Si2–C1", "group": "CH₃", "length_ang": 1.839, "bond_order": 0.8, "charge": -0.94, "angle_from_the_leaving_atom": 112}, {"atoms": "Si2–O3", "group": "OH", "length_ang": 1.648, "bond_order": 0.75, "charge": -0.91, "hydrogen_bonds_accepted": 0, "angle_from_the_leaving_atom": 110}, {"atoms": "Si2–O4", "group": "OH", "length_ang": 1.653, "bond_order": 0.74, "charge": -0.92, "hydrogen_bonds_accepted": 0, "angle_from_the_leaving_atom": 104}], "highest_filled_eV": -10.98, "lowest_empty_eV": 0.73}, "etchant_with_its_waters": {"molecules": "HF₂⁻", "highest_filled_eV": -11.583}}, "mechanism": "associative: the centre takes a new group, and the bond breaks afterwards", "lowest_path_found": [{"point": "the reactants' complex", "molecules": "Si₂CH₈O₃ + HF₂⁻", "free_energy_at_25_C_kJ_per_mol": {"ωB97M-V": -5.6, "PBE0-D3(BJ)": -6.6, "r²SCAN-D4": -12.8, "LC-ωPBE-D3(BJ)": -0.3, "CCSD(T)": -4.8, "ωB97M-V in C-PCM": -4.8}, "energy_without_thermal_terms_by_ωB97M-V_kJ_per_mol": -46.9, "centre": "Si2", "centre's_charge": 1.83, "centre's_neighbours": [{"atoms": "Si2–O5", "group": "O(Si), which leaves", "length_ang": 1.652, "bond_order": 0.69, "charge": -1.03, "hydrogen_bonds_accepted": 0}, {"atoms": "Si2–C1", "group": "CH₃", "length_ang": 1.84, "bond_order": 0.81, "charge": -0.93, "angle_from_the_leaving_atom": 110}, {"atoms": "Si2–O3", "group": "OH", "length_ang": 1.646, "bond_order": 0.76, "charge": -0.94, "hydrogen_bonds_accepted": 0, "angle_from_the_leaving_atom": 108}, {"atoms": "Si2–O4", "group": "OH", "length_ang": 1.644, "bond_order": 0.77, "charge": -0.94, "hydrogen_bonds_accepted": 0, "angle_from_the_leaving_atom": 108}]}, {"point": "saddle 1", "what": "Between the two ends of its descents, Si2–F8 forms.", "unstable_mode_per_cm": "111i", "that_mode_mostly_changes": ["Si2–F8"], "free_energy_at_25_C_kJ_per_mol": {"ωB97M-V": 37.2, "PBE0-D3(BJ)": 45.8, "r²SCAN-D4": 36.4, "LC-ωPBE-D3(BJ)": 48.3, "CCSD(T)": 38.1, "ωB97M-V in C-PCM": 40.9}, "energy_without_thermal_terms_by_ωB97M-V_kJ_per_mol": -9.8, "centre": "Si2", "centre's_charge": 1.81, "centre's_neighbours": [{"atoms": "Si2–O5", "group": "O(Si), which leaves", "length_ang": 1.707, "bond_order": 0.61, "charge": -1.04, "hydrogen_bonds_accepted": 0}, {"atoms": "Si2–C1", "group": "CH₃", "length_ang": 1.863, "bond_order": 0.78, "charge": -0.93, "angle_from_the_leaving_atom": 101}, {"atoms": "Si2–O3", "group": "OH", "length_ang": 1.672, "bond_order": 0.72, "charge": -0.92, "hydrogen_bonds_accepted": 0, "angle_from_the_leaving_atom": 95}, {"atoms": "Si2–O4", "group": "OH", "length_ang": 1.674, "bond_order": 0.71, "charge": -0.92, "hydrogen_bonds_accepted": 0, "angle_from_the_leaving_atom": 98}, {"atoms": "Si2–F8", "group": "F", "length_ang": 2.121, "bond_order": 0.23, "charge": -0.63, "hydrogen_bonds_accepted": 1, "angle_from_the_leaving_atom": 175}]}, {"point": "intermediate 1", "what": "an adduct", "molecules": "Si₂CH₈O₃F⁻ + HF", "free_energy_at_25_C_kJ_per_mol": {"ωB97M-V": 27.2, "PBE0-D3(BJ)": 34.7, "r²SCAN-D4": 24.3, "LC-ωPBE-D3(BJ)": 36.8, "CCSD(T)": 27.8, "ωB97M-V in C-PCM": 29.4}, "energy_without_thermal_terms_by_ωB97M-V_kJ_per_mol": -22.7, "centre": "Si2", "centre's_charge": 1.82, "centre's_neighbours": [{"atoms": "Si2–O5", "group": "O(Si), which leaves", "length_ang": 1.685, "bond_order": 0.66, "charge": -1.03, "hydrogen_bonds_accepted": 0}, {"atoms": "Si2–C1", "group": "CH₃", "length_ang": 1.873, "bond_order": 0.76, "charge": -0.93, "angle_from_the_leaving_atom": 119}, {"atoms": "Si2–O3", "group": "OH", "length_ang": 1.689, "bond_order": 0.71, "charge": -0.92, "hydrogen_bonds_accepted": 0, "angle_from_the_leaving_atom": 118}, {"atoms": "Si2–O4", "group": "OH", "length_ang": 1.82, "bond_order": 0.48, "charge": -0.84, "hydrogen_bonds_accepted": 1, "angle_from_the_leaving_atom": 91}, {"atoms": "Si2–F7", "group": "F", "length_ang": 1.78, "bond_order": 0.44, "charge": -0.66, "hydrogen_bonds_accepted": 0, "angle_from_the_leaving_atom": 90}]}, {"point": "saddle 2", "what": "Between the two ends of its descents, Si2–O5 breaks.", "unstable_mode_per_cm": "155i", "that_mode_mostly_changes": ["Si2–O5"], "free_energy_at_25_C_kJ_per_mol": {"ωB97M-V": 37.1, "PBE0-D3(BJ)": 42.5, "r²SCAN-D4": 32.4, "LC-ωPBE-D3(BJ)": 47.7, "CCSD(T)": 36.9, "ωB97M-V in C-PCM": 40.1}, "energy_without_thermal_terms_by_ωB97M-V_kJ_per_mol": -9.4, "centre": "Si2", "centre's_charge": 1.85, "centre's_neighbours": [{"atoms": "Si2–O5", "group": "O(Si), which leaves", "length_ang": 2.277, "bond_order": 0.22, "charge": -1.0, "hydrogen_bonds_accepted": 1}, {"atoms": "Si2–C1", "group": "CH₃", "length_ang": 1.857, "bond_order": 0.78, "charge": -0.94, "angle_from_the_leaving_atom": 87}, {"atoms": "Si2–O3", "group": "OH", "length_ang": 1.661, "bond_order": 0.73, "charge": -0.92, "hydrogen_bonds_accepted": 0, "angle_from_the_leaving_atom": 82}, {"atoms": "Si2–O4", "group": "OH", "length_ang": 1.661, "bond_order": 0.73, "charge": -0.92, "hydrogen_bonds_accepted": 0, "angle_from_the_leaving_atom": 82}, {"atoms": "Si2–F7", "group": "F", "length_ang": 1.667, "bond_order": 0.54, "charge": -0.64, "hydrogen_bonds_accepted": 0, "angle_from_the_leaving_atom": 172}]}, {"point": "the products' complex", "molecules": "SiCH₅O₂F + SiH₄O + F⁻", "free_energy_at_25_C_kJ_per_mol": {"ωB97M-V": -0.4, "PBE0-D3(BJ)": -1.4, "r²SCAN-D4": -9.7, "LC-ωPBE-D3(BJ)": 7.9, "CCSD(T)": -1.5, "ωB97M-V in C-PCM": 2.1}, "energy_without_thermal_terms_by_ωB97M-V_kJ_per_mol": -47.3, "centre": "Si2", "centre's_charge": 1.88, "centre's_neighbours": [{"atoms": "Si2–O5", "group": "OH(Si), which leaves", "length_ang": 3.634, "bond_order": 0, "charge": -0.93, "hydrogen_bonds_accepted": 1}, {"atoms": "Si2–C1", "group": "CH₃", "length_ang": 1.837, "bond_order": 0.82, "charge": -0.94}, {"atoms": "Si2–O3", "group": "OH", "length_ang": 1.636, "bond_order": 0.78, "charge": -0.94, "hydrogen_bonds_accepted": 0}, {"atoms": "Si2–O4", "group": "OH", "length_ang": 1.623, "bond_order": 0.82, "charge": -0.96, "hydrogen_bonds_accepted": 0}, {"atoms": "Si2–F7", "group": "F", "length_ang": 1.638, "bond_order": 0.59, "charge": -0.61, "hydrogen_bonds_accepted": 0}]}], "barrier": {"at_25_C_kJ_per_mol": {"ωB97M-V": 42.8, "PBE0-D3(BJ)": 52.4, "r²SCAN-D4": 49.2, "LC-ωPBE-D3(BJ)": 48.6, "CCSD(T)": 42.9, "ωB97M-V in C-PCM": 45.7}, "range_over_the_methods_kJ_per_mol": 9.6, "that_range_as_percent_of_ωB97M-V's_barrier": 22, "by_ωB97M-V_it_runs": "from the reactants' complex to saddle 1", "its_parts_by_ωB97M-V_kJ_per_mol": {"energy_in_a_vacuum": 42.1, "the_continuum": -5.0, "zero_point_energy": 3.0, "thermal_enthalpy": -1.1, "minus_T_times_entropy": 3.8}, "the_same_rise_by_the_structures'_B3LYP-D4_kJ_per_mol": 58.7}, "rates": [{"celsius": 25, "barrier_by_ωB97M-V_kJ_per_mol": 42.8, "log10_of_the_rate_per_second_with_1_mol_per_L_of_etchant": {"ωB97M-V": 5.3, "PBE0-D3(BJ)": 3.6, "r²SCAN-D4": 4.2, "LC-ωPBE-D3(BJ)": 4.3, "CCSD(T)": 5.3, "ωB97M-V in C-PCM": 4.8}, "log10_of_the_dilute_rate_constant_from_the_separate_reactants_by_ωB97M-V_L_per_mol_s": 6.3}, {"celsius": 80, "barrier_by_ωB97M-V_kJ_per_mol": 44.6, "log10_of_the_rate_per_second_with_1_mol_per_L_of_etchant": {"ωB97M-V": 6.3, "PBE0-D3(BJ)": 5.0, "r²SCAN-D4": 5.5, "LC-ωPBE-D3(BJ)": 4.6, "CCSD(T)": 6.2, "ωB97M-V in C-PCM": 5.7}}], "net_reaction": {"about": "That bond's reaction with the neutral reagent, between separate molecules in the continuum with no explicit water, each at 1 mol/L but for water, which is pure. Against eight measured equilibria, ωB97M-V's net reactions are 28 kJ/mol (109%) too favourable for the four in which HF replaces a borate's OH, and 6 (47%) off on average for the rest. Against the NBS tables (Wagman et al., J. Phys. Chem. Ref. Data 11, Suppl. 2, 1982), ωB97M-V in SMD hydrates a lone HF 14 kJ/mol (43%) too weakly, and a water 4 kJ/mol (16%) too strongly, which by itself makes the side with HF too high.", "smiles": "C[Si](O)(O)O[SiH3] + F >> C[Si](O)(O)F + O[SiH3]", "free_energy_at_25_C_kJ_per_mol": {"ωB97M-V": -34.7, "PBE0-D3(BJ)": -32.7, "r²SCAN-D4": -36.9, "LC-ωPBE-D3(BJ)": -32.0, "CCSD(T)": -32.4, "ωB97M-V in C-PCM": -31.3}, "energy_without_thermal_terms_by_ωB97M-V_kJ_per_mol": -27.6}, "starts_in_the_search": 11560, "series": ["Si–OSiH₃, with OH or CH₃ on the centre, in which what changes is the number of CH₃ groups on the centre", "Si(OH)₂R–OSiH₃, in which what changes is the group R on the centre", "Si(CH₃)(OH)₂–OSiH₃ with each etchant"], "structures_ang": {"the separate cluster": ["C -0.397 -0.706 -1.971", "Si 0.187 -0.639 -0.228", "O 1.637 -1.423 -0.179", "O -0.876 -1.294 0.856", "O 0.368 0.902 0.288", "Si 0.000 2.008 1.450", "H -0.552 -1.749 -2.290", "H -1.351 -0.166 -2.078", "H 0.341 -0.245 -2.646", "H 2.095 -1.509 0.671", "H -1.137 -2.221 0.750", "H 0.542 1.575 2.761", "H 0.614 3.298 1.059", "H -1.471 2.168 1.558"], "the reactants' complex": ["C -1.594 -1.978 0.407", "Si -0.357 -0.616 0.410", "O -1.100 0.806 0.782", "O 0.838 -0.969 1.481", "O 0.330 -0.465 -1.085", "Si 0.433 0.516 -2.399", "F 2.371 1.169 1.863", "F 0.696 2.656 1.418", "H -2.050 -2.099 1.402", "H -1.118 -2.931 0.126", "H -2.396 -1.769 -0.319", "H -0.516 1.571 1.012", "H 1.495 -0.253 1.664", "H 1.339 -0.127 -3.380", "H 0.978 1.842 -2.018", "H -0.905 0.703 -3.014", "H 1.558 1.943 1.651"], "saddle 1": ["C -1.132 0.427 1.340", "Si -0.126 -0.211 -0.092", "O 1.207 -1.175 0.205", "O -0.917 -0.407 -1.554", "O 0.772 1.180 -0.508", "Si 2.338 1.603 -0.676", "F -3.398 -2.328 -0.098", "F -1.115 -2.041 0.318", "H -0.850 -0.094 2.269", "H -0.974 1.506 1.489", "H -2.207 0.250 1.180", "H 0.960 -2.078 0.450", "H -0.667 0.277 -2.194", "H 2.393 3.022 -1.112", "H 3.035 0.777 -1.698", "H 3.085 1.480 0.604", "H -2.404 -2.190 0.077"], "intermediate 1": ["C 0.158 1.949 0.125", "Si 0.472 0.137 0.481", "O 1.514 -0.419 1.689", "O -0.865 0.075 1.715", "O -0.308 -1.016 -0.467", "Si 0.067 -1.695 -1.914", "F 1.844 0.130 -0.652", "F -3.104 0.578 1.080", "H 0.986 2.550 0.538", "H 0.146 2.130 -0.962", "H -0.780 2.327 0.555", "H 2.413 -0.558 1.360", "H -0.884 -0.753 2.218", "H 0.224 -0.681 -2.988", "H 1.296 -2.526 -1.850", "H -1.067 -2.581 -2.280", "H -2.113 0.353 1.352"], "saddle 2": ["C 0.825 1.728 -0.277", "Si 0.619 0.223 -1.346", "O -0.844 -0.028 -2.090", "O 1.630 -1.071 -1.099", "O -0.485 -0.733 0.401", "Si -0.798 -0.188 1.903", "F 1.388 0.720 -2.738", "F -1.208 -2.923 -0.165", "H -0.152 2.145 0.013", "H 1.379 1.490 0.643", "H 1.382 2.511 -0.815", "H -1.522 -0.328 -1.465", "H 1.398 -1.563 -0.297", "H -1.543 -1.219 2.680", "H 0.447 0.127 2.660", "H -1.628 1.050 1.895", "H -0.887 -1.942 0.095"], "the products' complex": ["C 2.950 -0.954 1.184", "Si 1.403 -0.131 0.633", "O 0.550 -1.104 -0.368", "O 0.528 0.422 1.884", "O -1.978 -0.211 -0.697", "Si -2.469 0.661 -2.007", "F 1.839 1.173 -0.258", "F -1.925 0.797 1.540", "H 2.721 -1.853 1.777", "H 3.549 -0.271 1.808", "H 3.561 -1.255 0.318", "H -0.387 -0.846 -0.570", "H -0.471 0.595 1.775", "H -2.207 -0.164 -3.210", "H -1.720 1.941 -2.119", "H -3.920 0.976 -1.933", "H -2.022 0.226 0.243"]}, "run_times": ["search by a learned potential (OrbMol-v2) plus a model of solvation, 2 runs (14 to 17 atoms): 100 to 788 s each on 16 vCPUs (AMD EPYC, Intel Xeon).", "convergence of saddles, with the descents to their ends, by B3LYP-D4 in C-PCM water, in PySCF, 2 runs (17 atoms): 1,996 to 2,135 s each on 8 vCPUs (Intel Xeon).", "relaxation of the lowest candidates by B3LYP-D4 in C-PCM water, in PySCF, 3 runs (17 atoms): 178 to 219 s each on 8 vCPUs (AMD EPYC, Intel Xeon).", "vibrations by B3LYP-D4 in C-PCM water, in PySCF, 5 runs (17 atoms): 175 to 259 s each on 16 vCPUs (AMD EPYC, Intel Xeon).", "relaxation of the lowest candidates by B3LYP-D4 in C-PCM water, in PySCF, 6 runs (2 to 14 atoms): 12 to 193 s each on 4 vCPUs (AMD EPYC).", "vibrations by B3LYP-D4 in C-PCM water, in PySCF, 5 runs (2 to 14 atoms): 6 to 393 s each on 4 vCPUs (AMD EPYC, Intel Xeon).", "search by a learned potential (OrbMol-v2) plus a model of solvation, 4 runs (2 to 10 atoms): 11 to 195 s each on 4 vCPUs (AMD EPYC).", "def2-TZVPD single points in PySCF, in four functionals in SMD water, and in ωB97M-V also in C-PCM and a vacuum, 10 runs (2 to 17 atoms): 11 to 269 s each on 4 vCPUs (AMD EPYC)."]}